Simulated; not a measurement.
{"formula": "Y2HfSe5", "space_group": "Pnma", "property": "electric field gradients and quadrupole couplings", "method": {"name": "r²SCAN", "program": "dft", "known_error": "In our tests on 74 crystals, 83 quadrupole couplings of various elements lay typically 10% from the measured ones, and within 25% four times in five, though small ones can be far off."}, "notes": ["The gradients are for atoms at rest. Vzz is the tensor's principal value of largest size. A coupling is the size of eQVzz/h, for the isotope's tabulated quadrupole moment Q (Stone, IAEA, INDC(NDS)-0833, 2021). A site's number counts its element's sites in the structure's order.", "Spin–orbit coupling is left out, which can move the gradients at and beside Hf. In our tests it moved some heavy elements' by next to nothing, and Bi's in Bi₂Se₃ by over half.", "The remaining notes are on the crystal's structure and ground state.", "The gap in r²SCAN is typically 20 to 30% too narrow, by our tests.", "With spin–orbit coupling a gap in r²SCAN is usually too narrow, so it needn't be nearer the real one than the gap without."], "caution": "Some of these results are doubtful; see the notes after them.", "values": {"sites": {"Y": {"Vzz_1e21_V_per_m2": 3.21, "asymmetry": 0.87}, "Hf": {"Vzz_1e21_V_per_m2": -8.77, "asymmetry": 0.94, "Vzz_axis": "along b", "isotope": "177Hf", "quadrupole_coupling_size_MHz": 715, "highest_NQR_line_MHz": 139}, "Se1": {"Vzz_1e21_V_per_m2": 3.51, "asymmetry": 0.24}, "Se2": {"Vzz_1e21_V_per_m2": 2.65, "asymmetry": 0.56}, "Se3": {"Vzz_1e21_V_per_m2": 1.68, "asymmetry": 0.61}, "Se4": {"Vzz_1e21_V_per_m2": 5.16, "asymmetry": 0.72}}}, "structure": {"cell": {"a": 12.139, "b": 8.064, "c": 7.615}, "sites": [["Y", "8d", 0.1798, 0.0042, 0.0203], ["Hf", "4c", 0.4955, 0.25, 0.0767], ["Se", "4c", 0.2071, 0.25, 0.3097], ["Se", "4c", 0.3211, 0.25, 0.8304], ["Se", "4c", 0.4965, 0.25, 0.4474], ["Se", "8d", 0.0945, 0.0363, 0.66]], "relaxed_in": "r²SCAN", "starting_structure": "a guess, made by putting other elements into another crystal's structure, and relaxing or resizing it with learned potentials"}, "ground_state": {"method": "r²SCAN", "program": "dft", "energy_above_hull_meV_per_atom": 58, "magnetic_order": "none"}, "notes_on_the_results": {"notes": ["Where the asymmetry is near 1, Vzz's sign and axis say little.", "The remaining notes are on the crystal's structure and ground state.", "The ground state's band edges weren't searched for again with spin–orbit coupling, so its gap with that may be too wide."]}, "run_times": {"this_property": ["r²SCAN single point with electric field gradients (32 atoms, 75 k-points): 37 s on 16 vCPUs (Intel Xeon)."]}}